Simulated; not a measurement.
{"formula": "Fe(SeO4)F", "space_group": "P-1", "property": "Bader charges", "method": {"name": "r²SCAN+U (U = 2.5 eV on Fe), with Bader's analysis of the density", "program": "our DFT code", "known_error": "In our tests on over 100 crystals, our DFT code's and VASP's mean charges of an element differed by 0.01 e in the median, and by about 0.3 e at most, in perchlorates, where our DFT code's match a calculation with all the electrons."}, "notes": ["A Bader charge is not an oxidation state: in a salt it's usually smaller, and in an alloy it also counts how the atoms share the space.", "Our own script averages the atoms' charges, and gives any maximum of the density on a bond between two like atoms of a non-metal or metalloid to those atoms.", "The remaining notes are on the crystal's structure and ground state.", "In our tests on oxides, the gap in r²SCAN with a U missed measured ones by 0.5 eV on average, and was about as often too wide as too narrow.", "r²SCAN+U can choose the wrong magnetic order, or give one to a crystal that really has none."], "caution": "The crystal's structure or ground state is in some doubt; see the notes after the results.", "structure": {"cell": {"a": 5.385, "b": 5.336, "c": 7.593, "alpha": 66.85, "beta": 68.21, "gamma": 82.11}, "sites": [["Fe", "1a", 0, 0, 0], ["Fe", "1g", 0, 0.5, 0.5], ["Se", "2i", 0.3584, 0.0596, 0.2644], ["O", "2i", 0.2216, 0.1941, 0.439], ["O", "2i", 0.3268, 0.8444, 0.8442], ["O", "2i", 0.2182, 0.1719, 0.0882], ["O", "2i", 0.3353, 0.7257, 0.3789], ["F", "2i", 0.0423, 0.3386, 0.7651]], "relaxed_in": "r²SCAN+U (U = 2.5 eV on Fe)", "starting_structure": "a calculated one from the Open Quantum Materials Database"}, "values": {"mean_charges_e": {"Fe": 2.1, "Se": 3.04, "O": -1.1, "F": -0.73}, "mean_basin_volumes_Å3": {"Fe": 7.4, "Se": 8.0, "O": 15.8, "F": 14.3}}, "ground_state": {"method": "r²SCAN+U", "program": "our DFT code", "energy_above_hull_meV_per_atom": 0, "magnetic_order": "antiferromagnetic"}, "notes_on_the_results": {"notes": ["The remaining notes are on the crystal's structure and ground state.", "The crystal's relaxation moved far from the starting structure."]}, "run_times": {"this_property": ["Our DFT code, r²SCAN+U single point with Bader charges (28 atoms, 120 k-points, spin-polarised): 51 s on 16 vCPUs (AMD EPYC)."]}}